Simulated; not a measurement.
{"formula": "Ti3Ir2Zn", "space_group": "P4/mmm", "property": "optical response and colour of a metal", "method": {"name": "r²SCAN", "program": "dft", "known_error": "In our tests on 21 metals, its reflectance near 633 nm missed the measured one by 4 percentage points in the median, but by 19 to 28 in copper, TiN and AuAl₂, and in an earlier test by 38 in VN."}, "notes": ["The spectrum is that of independent particles, without local fields or spin–orbit coupling. The free electrons' damping isn't calculated, but taken as 0.1 eV. The transitions between bands are smeared by 0.1 eV, and their lifetimes, which would smooth peaks and dips, are left out.", "A reflectance is a flat surface's at normal incidence, and the colour is that of its mirror reflection in daylight. They and ε are means over polarisations. The film is free-standing and has that mean ε, and the sunlight is AM1.5G. The sphere is far smaller than the wavelength, and a value for a range is a mean over photon energy. The dip is the lowest clear local minimum from 390 to 750 nm, and its place is only rough.", "The lowest plasmon is taken as the first energy at which ε₁ rises through zero with an ε₂ under 2, or under 5 if that zero is sharp. The strongest peak of energy loss can lie far higher. Over 8 eV ε₁ often grazes zero, so the plasmon can be many eV wide, and another zero could have counted. Its energy hasn't been tested against measurement."], "structure": {"cell": {"a": 3.174, "c": 8.937}, "sites": [["Ti", "1a", 0, 0, 0], ["Ti", "2g", 0, 0, 0.3292], ["Ir", "2h", 0.5, 0.5, 0.1667], ["Zn", "1d", 0.5, 0.5, 0.5]], "relaxed_in": "r²SCAN", "starting_structure": "a calculated one from the Alexandria database"}, "values": {"unscreened_plasma_energy_of_free_electrons_eV": 4.69, "least_unscreened_plasma_energy_over_polarisations_eV": 3.09, "polarisation_of_plasmon_and_onset": "across c", "lowest_plasmon_eV": 13.76, "interband_onset_eV": null, "reflectance_percent": {"450 nm": 43, "550 nm": 49, "633 nm": 53, "650 nm": 53}, "permittivity_at_633_nm": {"ε1": 0.48, "ε2": 20}, "dip_in_reflectance": {"wavelength_nm": 440, "reflectance_percent": 43}, "interband_ε2": {"0.5 eV": 57, "0.75 eV": 41, "1 eV": 37, "1.25 eV": 29, "1.5 eV": 23, "2 eV": 19, "3 eV": 15, "5 eV": 13}, "colour_CIELAB": {"L*": 75, "a*": 2, "b*": 7, "C*": 7}, "sunlight_absorbed_by_an_opaque_piece_percent": 42, "daylight_through_a_10_nm_film_percent": 27, "width_of_hyperbolic_range_eV": 0.0, "absorption_of_a_small_sphere_in_water_um2_per_um3": {"400 to 700 nm": 13, "700 to 1350 nm": 5.5}, "mean_interband_ε2_from_800_to_2500_nm": 35}, "ground_state": {"method": "r²SCAN", "program": "dft", "energy_above_hull_meV_per_atom": 72, "magnetic_order": "none"}, "notes_on_the_results": {"notes": ["The free electrons' plasma energy is 4.69 eV (5.3 across c and 3.1 along c). The plasmon is given for light polarised across c, where the crystal conducts best. That polarisation's ε₁ first rises through zero at 2.07 eV, but with an ε₂ of 16 that is too damped to count as a plasmon. The lowest zero that is sharp, or has little loss, is the plasmon at 13.76 eV.", "Up to 8 eV, the mean ε₂ of the transitions between bands has a local peak of 21 at 3.4 eV. For light polarised across c, the ε₂ of the transitions between bands is already over 1 at 0.3 eV, the lowest energy that is looked at, so no onset is given. A clear window, in which it stays under 1 just above the plasmon, is looked for only where the plasmon lies under 5 eV.", "At 633 nm, by axis, ε is −0.71 + 17i across c and 2.9 + 25i along c. Depending on the polarisation, it reflects 52% across c and 55% along c, a contrast of 3 points.", "Between 0.5 and 5 eV, a small sphere of it in water absorbs with its most prominent peak at 2.44 eV, where its cross-section for each volume is 15 μm² per μm³ and ε is 3.5 + 13i for the polarisation that absorbs most. By 5 eV that cross-section has risen further, to 42. The sphere's plasmon needs ε₁ near −3.5 and a small ε₂.", "From 0.52 eV to 1.15 eV, ε₁ is negative for one polarisation and positive for another, and that is the widest of several such stretches. But to count as hyperbolic it has to be larger in size than ε₂ in both, and no such range is 0.05 eV wide. Within that stretch it comes nearest at 0.72 eV, where ε is −46 + 44i across c and 18 + 51i along c."]}, "run_times": {"this_property": ["r²SCAN single point with independent-particle optics (6 atoms, 726 k-points, 363-point k-mesh for the optics, 97 bands, k·p interpolation between the k-points): 77 s on 4 vCPUs (Intel Xeon)."]}}